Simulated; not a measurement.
{"formula": "Na6Si2S7", "space_group": "C2/c", "property": "refractive index and optical absorption", "method": {"name": "r²SCAN by independent particles, moved to HSE06's gap, without excitons, local fields, phonons or spin–orbit coupling", "program": "dft", "known_error": "In our tests on 54 crystals with direct gaps over 1.2 eV, it missed the refractive index measured below the gap by 3% on average, while Abbe numbers were about a quarter too high, and absorption near the edge was often only half the measured."}, "notes": ["The remaining notes are on the crystal's structure and ground state.", "The gap in r²SCAN is typically 20 to 30% too narrow, by our tests."], "values": {"refractive_index_at_long_wavelengths": 1.96, "electronic_permittivity": 3.84, "refractive_index_at_589_nm": 2.02, "birefringence_at_long_wavelengths": 0.009, "birefringence_at_589_nm": 0.009, "abbe_number": 22, "onset_of_direct_absorption_at_1_per_μm_eV": 4.6, "onset_above_band_gap_eV": 0.33, "onset_of_direct_absorption_at_10_per_μm_eV": 4.92, "direct_absorption_at_589_nm_per_μm": 0, "efficiency_of_an_ideal_solar_cell_0.5_μm_thick_by_direct_absorption_percent": 0.0}, "structure": {"cell": {"a": 9.025, "b": 10.31, "c": 14.923, "beta": 105.24}, "sites": [["Na", "4a", 0, 0, 0], ["Na", "4e", 0, 0.0799, 0.25], ["Na", "8f", 0.1183, 0.3535, 0.5753], ["Na", "8f", 0.232, 0.2203, 0.8616], ["Si", "8f", 0.1553, 0.421, 0.36], ["S", "4e", 0, 0.5341, 0.25], ["S", "8f", 0.0553, 0.2493, 0.3932], ["S", "8f", 0.1402, 0.1203, 0.6791], ["S", "8f", 0.1949, 0.4391, 0.9687]], "relaxed_in": "r²SCAN", "starting_structure": "a guess, made by putting other elements into another crystal's structure, and relaxing or resizing it with learned potentials"}, "ground_state": {"method": "r²SCAN", "program": "dft", "energy_above_hull_meV_per_atom": 0, "magnetic_order": "none"}, "notes_on_the_results": {"notes": ["Every transition is moved up by 0.48 eV, which makes the least direct gap 4.31 eV, as in HSE06. The band gap in HSE06 is 4.27 eV, and without phonons nothing is absorbed between the two.", "The transition across r²SCAN's least direct gap, at Γ, is weak: its Kane energy 2|p|²/m is 0.54 eV, as a mean over polarisations. The first transition at that point whose mean Kane energy is 1 eV or more lies 0.37 eV higher.", "Some polarisation reaches 1 per μm at 4.58 eV, and at 4.69 eV all of them do, a spread of 0.11 eV. The first polarisation lies at 33° from a and the last along b, 90° apart.", "Up to 11 eV, the mean ε₂, smoothed by 0.1 eV, has peaks of 5.8 at 6.4 eV and 7.0 at 8.8 eV.", "The onsets share the error of HSE06's gap. In our tests on crystals other than halides to which it gave 4 to 6 eV, HSE06 missed 14 measured band gaps by 0.4 eV on average, nearly always too narrow, and 28 edges of absorption by as much, either way."]}, "run_times": {"this_property": ["HSE06 single point with band energies (30 atoms, 9 k-points, bands at 7 k-points): 39 s on 16 vCPUs (Intel Xeon).", "r²SCAN single point with independent-particle optics (30 atoms, 24 k-points, 12-point k-mesh for the optics, 229 bands, k·p interpolation between the k-points): 2.7 min on 4 vCPUs (Intel Xeon).", "r²SCAN single point with independent-particle optics (30 atoms, 24 k-points, 1 k-point for the optics, 64 empty bands): 19 s on 16 vCPUs (Intel Xeon).", "Together these used 26 vCPU-minutes."]}}